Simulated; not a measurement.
{"formula": "Cs2AgCl5", "space_group": "I4mm", "property": "relaxed structure and formation energy", "method": {"name": "r²SCAN+rVV10", "program": "dft"}, "notes": ["A learned potential took the relaxation's first steps, and DFT finished it. No distortion of lower symmetry was looked for, except any that an order of spins or orbitals brings, so the crystal may be unstable against one.", "The hull is built from a list of measured and predicted phases of these elements, in the same method. Most of those were relaxed by a learned potential and then loosely by DFT, which in a few left the potential's cell as it was.", "In our tests the cohesive energies of 22 transition metals missed by 0.4 eV per atom on average, and a compound carries its elements' errors in proportion.", "A label such as Cl1 counts that element's sites, in the structure's order.", "The formation energy is relative to bcc Cs, fcc Ag and Cl₂ molecules.", "Our list of phases has no other structure of this formula, so none was compared."], "caution": "Some of these results are doubtful; see the notes after them.", "values": {"formation_energy_eV_per_atom": -1.449, "energy_above_hull_meV_per_atom": 59, "cohesive_energy_eV_per_atom": 2.86, "band_gap_eV": 0.56, "gap_is_direct": false, "least_direct_gap_eV": 0.72, "density_g_per_cm3": 3.56, "volume_Å3_per_atom": 32.15, "magnetic_order": "none", "dimensions_of_bonding": 3, "is_polar": true, "nearest_neighbours_Å": {"Ag–Cl": 2.35, "Cs–Cl": 3.53}, "neighbours": {"Cs": "10 Cl (4 at 3.53, 4 at 3.58 and 2 at 3.64 Å)", "Ag": "5 Cl (4 at 2.35 and 1 at 2.79 Å) [AgCl₅ square pyramid]", "Cl1": "1 Ag at 2.79 Å and 4 Cs at 3.64 Å", "Cl2": "1 Ag at 2.35 Å and 4 Cs (2 at 3.53 and 2 at 3.58 Å)"}, "lowest_mixture_of_other_formulas": [{"formula": "CsAgCl3", "space_group": "I4/mmm", "share_of_atoms": 0.625, "formation_energy_eV_per_atom": -1.413, "structure_is_from": "the Materials Project"}, {"formula": "CsCl3", "space_group": "Pnma", "share_of_atoms": 0.25, "formation_energy_eV_per_atom": -1.332, "structure_is_by_analogy": true}, {"formula": "CsCl", "space_group": "Pm-3m", "share_of_atoms": 0.125, "formation_energy_eV_per_atom": -2.341, "structure_is_from": "the Materials Project"}], "energy_above_that_mixture_meV_per_atom": 59}, "structure": {"cell": {"a": 7.214, "c": 9.885}, "sites": [["Cs", "4b", 0, 0.5, 0], ["Ag", "2a", 0, 0, 0.2306], ["Cl", "2a", 0, 0, 0.9488], ["Cl", "8c", 0.2297, 0.2297, 0.2536]], "relaxed_in": "r²SCAN+rVV10", "before_relaxation": {"source": "a calculated one from the Alexandria database", "space_group": "I4mm", "cell": {"a": 7.529, "c": 9.955}, "sites": [["Cs", "4b", 0, 0.5, 0], ["Ag", "2a", 0, 0, 0.2302], ["Cl", "2a", 0, 0, 0.9414], ["Cl", "8c", 0.223, 0.223, 0.2546]]}}, "notes_on_the_results": {"notes": ["With a gap as narrow as this crystal's, r²SCAN+rVV10 can put the wrong valley lowest, as it does in Ge.", "The relaxed crystal is itself among the listed phases, one from Alexandria.", "No moments survive from a start with parallel spins.", "The band gap is indirect, from Γ to the zone-boundary point k = (0.5, 0.5, 0.5). The least direct gap lies at Γ. Here k is in the reciprocal axes of the conventional cell.", "At its size, the gap in r²SCAN+rVV10 is typically 20 to 40% too narrow, by our tests, and can be under half the real one."], "on_the_method": {"known_error": "On compounds with a large volume per atom in our tests, it missed measured formation enthalpies by 0.06 eV per atom and volumes by 1.7% on average. Its competing phases and elements may have used any of our builds. Put on one zero, their energies agreed within 0.13 meV per atom in nine of ten, but about one magnetic run in fifty ended in another state."}}, "run_times": {"relaxation_and_ground_state": ["The learned potential PET-MAD, first guess at the structure, which DFT may not use (8 atoms): 14 s on 4 vCPUs (AMD EPYC).", "r²SCAN+rVV10 single point, 3 runs (8 atoms): from 10 s (144 k-points) to 16 s (6×6×6 k-mesh) on 4 vCPUs (Intel Xeon), summing to 40 s.", "r²SCAN+rVV10 relaxation (8 atoms, 75 k-points, 6 steps): 18 s on 4 vCPUs (Intel Xeon).", "r²SCAN+rVV10 single point with band energies (8 atoms, 5×5×5 k-mesh, bands at 61 k-points): 5 s on 16 vCPUs (AMD EPYC).", "r²SCAN+rVV10 single point with band energies (8 atoms, 5×5×5 k-mesh, bands at 21 k-points): 15 s on 4 vCPUs (Intel Xeon).", "Together these used 7.1 vCPU-minutes."]}}